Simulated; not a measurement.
{"formula": "Li2C2O4", "space_group": "P2_1/c", "property": "infrared spectrum", "method": {"name": "r²SCAN, from the harmonic vibrations at Γ and the Born charges", "program": "dft", "known_error": "In our tests of r²SCAN on 200 measured infrared and Raman lines of 41 crystals, half of the frequencies were within 1.6% and nine in ten within 7%, soft ones worst, but no intensity was compared with a measurement."}, "notes": ["By symmetry, the optical modes are 12Ag + 12Bg, seen in Raman spectra alone; and 11Au + 10Bu, seen in infrared spectra alone.", "Only a few kinds of bond are examined in naming a mode's motion, so it may also stretch others.", "The lines are at their harmonic, transverse frequencies. Stability away from Γ wasn't calculated. Intensities are areas, averaged over directions and for a mole of the formula as it's written. A relative one has the largest as 100, and is null where symmetry forbids the line. Brackets give the direction of the field that is absorbed. Only the main shares of the kinetic energy are given.", "The remaining notes are on the crystal's structure and ground state.", "The gap in r²SCAN is typically 20 to 30% too narrow, by our tests."], "values": {"infrared_active_lines": 21, "strongest_line_cm-1": 1654, "its_intensity_km_per_mol": 1868, "total_intensity_km_per_mol": 4156, "highest_polar_longitudinal_frequency_cm-1": 1785, "lines": [{"frequency_cm-1": 70, "symmetry": "Bu (⊥ b)", "relative_intensity": 3, "raman_active": false, "kinetic_energy": "O 61%, C 22%, Li 17%", "motion": "shifts C₂O₄ groups"}, {"frequency_cm-1": 87, "symmetry": "Ag", "relative_intensity": null, "raman_active": true, "kinetic_energy": "O 65%, Li 30%", "motion": "turns C₂O₄ groups"}, {"frequency_cm-1": 106, "symmetry": "Bg", "relative_intensity": null, "raman_active": true, "kinetic_energy": "O 97%", "motion": "turns C₂O₄ groups"}, {"frequency_cm-1": 109, "symmetry": "Au (∥ b)", "relative_intensity": 2, "raman_active": false, "kinetic_energy": "O 64%, C 25%", "motion": "shifts C₂O₄ groups"}, {"frequency_cm-1": 139, "symmetry": "Bg", "relative_intensity": null, "raman_active": true, "kinetic_energy": "O 50%, Li 46%"}, {"frequency_cm-1": 142, "symmetry": "Ag", "relative_intensity": null, "raman_active": true, "kinetic_energy": "O 89%", "motion": "turns C₂O₄ groups"}, {"frequency_cm-1": 165, "symmetry": "Ag", "relative_intensity": null, "raman_active": true, "kinetic_energy": "O 86%", "motion": "turns C₂O₄ groups"}, {"frequency_cm-1": 180, "symmetry": "Au (∥ b)", "relative_intensity": 0, "raman_active": false, "kinetic_energy": "O 95%", "motion": "bends C₂O₄ groups"}, {"frequency_cm-1": 199, "symmetry": "Bg", "relative_intensity": null, "raman_active": true, "kinetic_energy": "O 89%", "motion": "turns C₂O₄ groups"}, {"frequency_cm-1": 200, "symmetry": "Au (∥ b)", "relative_intensity": 3, "raman_active": false, "kinetic_energy": "Li 79%, O 15%"}, {"frequency_cm-1": 223, "symmetry": "Bu (⊥ b)", "relative_intensity": 0, "raman_active": false, "kinetic_energy": "O 99%", "motion": "bends C₂O₄ groups"}, {"frequency_cm-1": 233, "symmetry": "Ag", "relative_intensity": null, "raman_active": true, "kinetic_energy": "Li 63%, O 36%"}, {"frequency_cm-1": 239, "symmetry": "Au (∥ b)", "relative_intensity": 0, "raman_active": false, "kinetic_energy": "O 68%, C 22%", "motion": "shifts C₂O₄ groups"}, {"frequency_cm-1": 249, "symmetry": "Bg", "relative_intensity": null, "raman_active": true, "kinetic_energy": "Li 53%, O 44%"}, {"frequency_cm-1": 251, "symmetry": "Bu (⊥ b)", "relative_intensity": 13, "raman_active": false, "kinetic_energy": "Li 72%, O 18%"}, {"frequency_cm-1": 353, "symmetry": "Au (∥ b)", "relative_intensity": 1, "raman_active": false, "kinetic_energy": "Li 71%, O 25%"}, {"frequency_cm-1": 355, "symmetry": "Ag", "relative_intensity": null, "raman_active": true, "kinetic_energy": "Li 92%"}, {"frequency_cm-1": 366, "symmetry": "Bu (⊥ b)", "relative_intensity": 21, "raman_active": false, "kinetic_energy": "O 57%, Li 43%"}, {"frequency_cm-1": 398, "symmetry": "Ag", "relative_intensity": null, "raman_active": true, "kinetic_energy": "Li 89%"}, {"frequency_cm-1": 405, "symmetry": "Au (∥ b)", "relative_intensity": 1, "raman_active": false, "kinetic_energy": "O 70%, Li 25%", "motion": "bends C₂O₄ groups"}, {"frequency_cm-1": 430, "symmetry": "Au (∥ b)", "relative_intensity": 13, "raman_active": false, "kinetic_energy": "Li 84%"}, {"frequency_cm-1": 438, "symmetry": "Bu (⊥ b)", "relative_intensity": 17, "raman_active": false, "kinetic_energy": "O 52%, Li 43%"}, {"frequency_cm-1": 452, "symmetry": "Bg", "relative_intensity": null, "raman_active": true, "kinetic_energy": "Li 93%"}, {"frequency_cm-1": 495, "symmetry": "Bu (⊥ b)", "relative_intensity": 2, "raman_active": false, "kinetic_energy": "C 49%, Li 30%, O 20%", "motion": "bends C₂O₄ groups"}, {"frequency_cm-1": 499, "symmetry": "Au (∥ b)", "relative_intensity": 2, "raman_active": false, "kinetic_energy": "C 71%, O 29%", "motion": "bends C₂O₄ groups"}, {"frequency_cm-1": 505, "symmetry": "Bu (⊥ b)", "relative_intensity": 10, "raman_active": false, "kinetic_energy": "Li 62%, C 23%"}, {"frequency_cm-1": 510, "symmetry": "Ag", "relative_intensity": null, "raman_active": true, "kinetic_energy": "O 87%", "motion": "bends C₂O₄ groups"}, {"frequency_cm-1": 512, "symmetry": "Bg", "relative_intensity": null, "raman_active": true, "kinetic_energy": "O 90%", "motion": "bends C₂O₄ groups"}, {"frequency_cm-1": 525, "symmetry": "Bg", "relative_intensity": null, "raman_active": true, "kinetic_energy": "Li 96%"}, {"frequency_cm-1": 616, "symmetry": "Ag", "relative_intensity": null, "raman_active": true, "kinetic_energy": "O 78%, C 15%", "motion": "bends C₂O₄ groups"}, {"frequency_cm-1": 627, "symmetry": "Bg", "relative_intensity": null, "raman_active": true, "kinetic_energy": "O 78%, C 17%", "motion": "bends C₂O₄ groups"}, {"frequency_cm-1": 768, "symmetry": "Au (∥ b)", "relative_intensity": 5, "raman_active": false, "kinetic_energy": "O 71%, C 28%", "motion": "bends C₂O₄ groups"}, {"frequency_cm-1": 781, "symmetry": "Bu (⊥ b)", "relative_intensity": 2, "raman_active": false, "kinetic_energy": "O 68%, C 28%", "motion": "bends C₂O₄ groups"}, {"frequency_cm-1": 870, "symmetry": "Bg", "relative_intensity": null, "raman_active": true, "kinetic_energy": "C 89%", "motion": "bends C₂O₄ groups"}, {"frequency_cm-1": 870, "symmetry": "Ag", "relative_intensity": null, "raman_active": true, "kinetic_energy": "C 89%", "motion": "bends C₂O₄ groups"}, {"frequency_cm-1": 911, "symmetry": "Ag", "relative_intensity": null, "raman_active": true, "kinetic_energy": "O 71%, C 29%", "motion": "stretches C–C"}, {"frequency_cm-1": 911, "symmetry": "Bg", "relative_intensity": null, "raman_active": true, "kinetic_energy": "O 70%, C 28%", "motion": "stretches C–C"}, {"frequency_cm-1": 1344, "symmetry": "Au (∥ b)", "relative_intensity": 21, "raman_active": false, "kinetic_energy": "O 56%, C 44%", "motion": "stretches C–O symmetrically"}, {"frequency_cm-1": 1360, "symmetry": "Bu (⊥ b)", "relative_intensity": 6, "raman_active": false, "kinetic_energy": "O 56%, C 44%", "motion": "stretches C–O symmetrically"}, {"frequency_cm-1": 1477, "symmetry": "Bg", "relative_intensity": null, "raman_active": true, "kinetic_energy": "C 63%, O 37%", "motion": "stretches C–O symmetrically"}, {"frequency_cm-1": 1479, "symmetry": "Ag", "relative_intensity": null, "raman_active": true, "kinetic_energy": "C 63%, O 37%", "motion": "stretches C–O symmetrically"}, {"frequency_cm-1": 1622, "symmetry": "Ag", "relative_intensity": null, "raman_active": true, "kinetic_energy": "C 76%, O 24%", "motion": "stretches C–O antisymmetrically"}, {"frequency_cm-1": 1654, "symmetry": "Bu (⊥ b)", "relative_intensity": 100, "raman_active": false, "kinetic_energy": "C 70%, O 30%", "motion": "stretches C–O antisymmetrically"}, {"frequency_cm-1": 1659, "symmetry": "Bg", "relative_intensity": null, "raman_active": true, "kinetic_energy": "C 74%, O 25%", "motion": "stretches C–O antisymmetrically"}, {"frequency_cm-1": 1776, "symmetry": "Au (∥ b)", "relative_intensity": 0, "raman_active": false, "kinetic_energy": "C 67%, O 32%", "motion": "stretches C–O antisymmetrically"}]}, "structure": {"cell": {"a": 3.327, "b": 5.145, "c": 9.304, "beta": 104.84}, "sites": [["Li", "4e", 0.1396, 0.0226, 0.2097], ["C", "4e", 0.4037, 0.1343, 0.5096], ["O", "4e", 0.1514, 0.2252, 0.3976], ["O", "4e", 0.5126, 0.2354, 0.6368]], "relaxed_in": "r²SCAN", "starting_structure": "a calculated one from the Materials Project"}, "ground_state": {"method": "r²SCAN", "program": "dft", "energy_above_hull_meV_per_atom": 59, "magnetic_order": "none"}, "notes_on_the_results": {"notes": ["The Born charges, as means over directions and each element's atoms, are 1.16 for Li, 1.50 for C and −1.33 for O. A line's dipole needn't follow from the mean Born charges, since their principal values run from 0.56 to 2.58 for C and from −2.21 to −0.75 for O."]}, "run_times": {"this_property": ["r²SCAN DFPT Γ-point phonons, permittivity and Born charges with their ground state (16 atoms, 60 k-points, further k-points of its own for the field's response): 5 s on one H100 GPU."]}}